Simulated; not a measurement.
{"material": "amorphous B₀.₈Hf₀.₂O₁.₃₇N₀.₁₅ on GaN", "family": "amorphous insulators on GaN and silicon carbide", "design": {"channel": "GaN", "host": "B", "guest": "Hf", "share": 0.2, "nitrogen": 0.1}, "what": "one cell of amorphous B₀.₈Hf₀.₂O₁.₃₇N₀.₁₅", "formula": "Hf10B40N8O68", "method": "Quenched from the melt with the learned potential PET-MAD, which also gave the vibrations, and relaxed with its cell in r²SCAN (our DFT code). The gap with vibrations is from one snapshot, so its difference from the gap at rest is noisy. A gap is at Γ. It passes over one filled level for every 20 anions, and up to as many empty ones that are spread over fewer than ten atoms. The optical permittivity is from r²SCAN in VASP.", "check_against_measurements": {"summary": "Barriers for holes were compared with 18 photoemission values from three groups, mostly of simple oxides on GaN. A change of insulator within one group's values was 0.63 eV off, against 1.03 eV for predicting no change, but among the metal oxides alone it was hardly better than predicting no change. Barriers for electrons failed the same check (1.6 eV off, no better than no change), and oxynitrides, the interface's own dipole and the other properties are unchecked.", "properties": {"barrier for holes": {"bar": "missed, with an error in a change of 0.63 eV, where 0.5 was allowed and predicting no change gives 1.03", "least_change_taken_as_resolved": "0.65 eV"}}, "failed": {"barrier for electrons": "an error in a change of 1.63 eV, against a bar of 0.50 and 1.60 for predicting no change"}}, "known_limit": "Against 12 measured cases on GaN and SiC, ten of this method's conduction edges were within about 0.8 eV, as often high as low. MgO's was about 3 eV too low, and that of an oxide of Al and Ti 1.5 eV too high. So a change in the barrier for electrons between insulators was no better than predicting none.", "caveats": ["By our own rule, a cell is partly crystallised if its cations' strongest Bragg peak is over half a perfect crystal's. Glassy ones have 0.15 to 0.4 of it, and some lie between.", "The hybrid's gaps of these glasses can miss those of real films by about 2 eV either way. Silica's is 9.9 eV against a measured 8.9 (Afanas'ev and Stesmans, 2000), and MgO's barriers on GaN are 2.3 eV for holes and 0.1 for electrons, against a measured 1.2 and 2.8 (Supardan and colleagues, 2019)."], "quench_ps": 13.8, "partly_crystallised": false, "density_g_cm3": 3.47, "optical_permittivity_zz": 2.644, "gap_ev": {"r2scan": 5.165, "hse06": 6.232, "dielectric_dependent_pbe0": 8.227, "dielectric_dependent_pbe0_with_vibrations": 7.862}, "cations": {"B": {"anions_around": 2.9, "median_bond_angstrom": 1.372}, "Hf": {"anions_around": 5.9, "median_bond_angstrom": 2.069}}, "largest_force_left_ev_angstrom": 0.047, "structure_from_learned_potential": {"lattice_angstrom": [[11.779, 0.0, 0.0], [0.0, 11.779, 0.0], [0.0, 0.0, 11.779]], "sites_fractional": [["Hf", 0.8507, 0.3516, 0.6446], ["O", 0.3624, 0.2422, 0.1978], ["N", 0.2546, 0.5986, 0.8264], ["O", 0.0071, 0.1002, 0.8562], ["O", 0.9393, 0.4736, 0.7887], ["O", 0.7373, 0.8665, 0.8329], ["O", 0.1988, 0.1893, 0.3078], ["B", 0.6571, 0.1366, 0.9515], ["O", 0.6256, 0.4536, 0.9031], ["O", 0.8343, 0.6188, 0.2014], ["O", 0.488, 0.7532, 0.4362], ["N", 0.1518, 0.7566, 0.9421], ["O", 0.4448, 0.4548, 0.7176], ["O", 0.7683, 0.2716, 0.5288], ["B", 0.5988, 0.7776, 0.4351], ["O", 0.6355, 0.886, 0.4714], ["B", 0.7845, 0.1241, 0.102], ["B", 0.488, 0.9802, 0.6857], ["Hf", 0.392, 0.4701, 0.8785], ["Hf", 0.7245, 0.9922, 0.3271], ["O", 0.9821, 0.4009, 0.5483], ["B", 0.7974, 0.2835, 0.9849], ["B", 0.4013, 0.2913, 0.5044], ["B", 0.6135, 0.3738, 0.3205], ["B", 0.1822, 0.5717, 0.2916], ["Hf", 0.8812, 0.768, 0.1467], ["B", 0.1268, 0.2315, 0.3881], ["O", 0.9262, 0.6656, 0.423], ["O", 0.3389, 0.9758, 0.2166], ["B", 0.9755, 0.379, 0.4395], ["B", 0.9512, 0.7889, 0.7672], ["B", 0.2318, 0.5712, 0.7216], ["O", 0.398, 0.2486, 0.3957], ["O", 0.3598, 0.7708, 0.1361], ["Hf", 0.4536, 0.7514, 0.9933], ["Hf", 0.2023, 0.8486, 0.2359], ["B", 0.1093, 0.0699, 0.8951], ["O", 0.7959, 0.8578, 0.2531], ["O", 0.7822, 0.5205, 0.5455], ["O", 0.3182, 0.2663, 0.5797], ["B", 0.5719, 0.9292, 0.5632], ["O", 0.0971, 0.5928, 0.0545], ["B", 0.8822, 0.5792, 0.7991], ["N", 0.0587, 0.7852, 0.1322], ["Hf", 0.8011, 0.5814, 0.3568], ["O", 0.0982, 0.574, 0.3759], ["B", 0.712, 0.8269, 0.9397], ["N", 0.0353, 0.3051, 0.3631], ["O", 0.2745, 0.7145, 0.5327], ["O", 0.5106, 0.3572, 0.265], ["B", 0.9657, 0.1244, 0.7485], ["B", 0.2249, 0.2199, 0.7948], ["O", 0.9158, 0.2252, 0.7303], ["B", 0.1012, 0.7078, 0.0458], ["B", 0.5963, 0.3443, 0.935], ["O", 0.458, 0.593, 0.9662], ["O", 0.1413, 0.1997, 0.4996], ["O", 0.1905, 0.2387, 0.1083], ["O", 0.5899, 0.0889, 0.8698], ["B", 0.9794, 0.975, 0.3519], ["O", 0.5488, 0.9806, 0.2635], ["O", 0.9011, 0.4294, 0.3532], ["B", 0.4274, 0.2822, 0.2898], ["B", 0.2434, 0.2228, 0.2093], ["O", 0.3533, 0.5411, 0.4627], ["O", 0.3059, 0.2944, 0.8243], ["O", 0.1398, 0.9681, 0.9409], ["O", 0.4677, 0.9856, 0.567], ["B", 0.8921, 0.954, 0.6715], ["B", 0.9526, 0.4046, 0.8897], ["O", 0.7137, 0.0681, 0.0253], ["O", 0.9442, 0.674, 0.7827], ["O", 0.343, 0.7811, 0.8722], ["O", 0.489, 0.359, 0.5376], ["O", 0.2497, 0.8662, 0.3985], ["B", 0.6775, 0.5284, 0.571], ["O", 0.7807, 0.9842, 0.6807], ["O", 0.6417, 0.4854, 0.338], ["B", 0.9775, 0.3684, 0.2739], ["O", 0.2001, 0.4731, 0.235], ["B", 0.7013, 0.92, 0.7377], ["O", 0.9162, 0.8385, 0.669], ["O", 0.7843, 0.0945, 0.2106], ["B", 0.4754, 0.0705, 0.8705], ["O", 0.6697, 0.693, 0.3997], ["O", 0.053, 0.3819, 0.9318], ["O", 0.8008, 0.7937, 0.0046], ["Hf", 0.1297, 0.4332, 0.0813], ["O", 0.6774, 0.2849, 0.3494], ["B", 0.4433, 0.978, 0.243], ["O", 0.4435, 0.6146, 0.237], ["O", 0.2874, 0.4132, 0.0045], ["B", 0.0964, 0.863, 0.9115], ["N", 0.5921, 0.9136, 0.6837], ["O", 0.6014, 0.8206, 0.9758], ["B", 0.2094, 0.782, 0.4619], ["O", 0.9869, 0.3843, 0.1658], ["O", 0.2227, 0.5395, 0.6178], ["N", 0.2413, 0.6758, 0.2645], ["O", 0.9721, 0.0369, 0.6702], ["O", 0.0668, 0.9567, 0.2936], ["O", 0.002, 0.8599, 0.8452], ["O", 0.1732, 0.197, 0.6949], ["O", 0.196, 0.1526, 0.8904], ["B", 0.3507, 0.6782, 0.2133], ["B", 0.7099, 0.2206, 0.4436], ["O", 0.8491, 0.213, 0.0605], ["B", 0.7076, 0.477, 0.8226], ["B", 0.2479, 0.7144, 0.8794], ["O", 0.4821, 0.3289, 0.9523], ["B", 0.2121, 0.2212, 0.5865], ["O", 0.7156, 0.4084, 0.7315], ["N", 0.6791, 0.258, 0.9551], ["O", 0.7697, 0.5779, 0.8286], ["Hf", 0.5029, 0.5898, 0.3936], ["O", 0.8899, 0.9978, 0.4062], ["O", 0.6846, 0.1098, 0.4427], ["Hf", 0.3267, 0.2403, 0.9942], ["N", 0.5665, 0.5418, 0.5724], ["B", 0.2848, 0.6001, 0.5305], ["B", 0.4964, 0.4486, 0.6164], ["O", 0.4282, 0.0292, 0.7704], ["O", 0.4118, 0.0975, 0.9617], ["B", 0.0399, 0.6661, 0.4208], ["O", 0.8481, 0.3736, 0.9339], ["O", 0.0936, 0.7609, 0.4595]]}, "structure_after_r2scan": {"lattice_angstrom": [[11.623, 0.187, -0.018], [0.187, 11.907, -0.144], [-0.018, -0.144, 11.822]], "sites_fractional": [["Hf", 0.8484, 0.3438, 0.6418], ["O", 0.3675, 0.2577, 0.2085], ["N", 0.2649, 0.6043, 0.8414], ["O", 0.0006, 0.0938, 0.8522], ["O", 0.9428, 0.4659, 0.7939], ["O", 0.7467, 0.8556, 0.8234], ["O", 0.1993, 0.1787, 0.2899], ["B", 0.6692, 0.1345, 0.9458], ["O", 0.6246, 0.4506, 0.9086], ["O", 0.8248, 0.6103, 0.21], ["O", 0.4866, 0.7474, 0.4591], ["N", 0.1522, 0.7577, 0.9604], ["O", 0.4445, 0.4648, 0.7337], ["O", 0.7571, 0.2776, 0.5232], ["B", 0.5958, 0.774, 0.4419], ["O", 0.6305, 0.8854, 0.4629], ["B", 0.7882, 0.1243, 0.1036], ["B", 0.4931, 0.9781, 0.686], ["Hf", 0.4132, 0.4869, 0.8975], ["Hf", 0.7161, 0.993, 0.3221], ["O", 0.9849, 0.3872, 0.5531], ["B", 0.8048, 0.2805, 0.9887], ["B", 0.3707, 0.3197, 0.5163], ["B", 0.6003, 0.3766, 0.3387], ["B", 0.1929, 0.5738, 0.2739], ["Hf", 0.8643, 0.7548, 0.1458], ["B", 0.1398, 0.2231, 0.38], ["O", 0.9314, 0.6671, 0.4228], ["O", 0.3276, 0.9856, 0.203], ["B", 0.9858, 0.3742, 0.4427], ["B", 0.9558, 0.7777, 0.7791], ["B", 0.2441, 0.582, 0.7346], ["O", 0.3618, 0.28, 0.4066], ["O", 0.3739, 0.7826, 0.1445], ["Hf", 0.4548, 0.7745, 0.9953], ["Hf", 0.1948, 0.8479, 0.2274], ["B", 0.1028, 0.0624, 0.8968], ["O", 0.7781, 0.8534, 0.2473], ["O", 0.7856, 0.5215, 0.5578], ["O", 0.2844, 0.2991, 0.5885], ["B", 0.5722, 0.9303, 0.5585], ["O", 0.0862, 0.5872, 0.0497], ["B", 0.8841, 0.5712, 0.8077], ["N", 0.0409, 0.7771, 0.1378], ["Hf", 0.8041, 0.5768, 0.366], ["O", 0.1015, 0.5784, 0.3521], ["B", 0.7105, 0.826, 0.9292], ["N", 0.0545, 0.3093, 0.3641], ["O", 0.2345, 0.7272, 0.5277], ["O", 0.4871, 0.3913, 0.3006], ["B", 0.9656, 0.1123, 0.7415], ["B", 0.2236, 0.1946, 0.7857], ["O", 0.9125, 0.211, 0.717], ["B", 0.0912, 0.7019, 0.0518], ["B", 0.602, 0.3388, 0.9325], ["O", 0.4712, 0.6159, 0.9798], ["O", 0.1543, 0.18, 0.4864], ["O", 0.2051, 0.239, 0.0974], ["O", 0.6024, 0.0881, 0.8627], ["B", 0.9799, 0.9812, 0.3362], ["O", 0.5383, 0.99, 0.2588], ["O", 0.9107, 0.4279, 0.359], ["B", 0.4064, 0.3089, 0.3065], ["B", 0.2522, 0.2227, 0.2017], ["O", 0.3444, 0.5619, 0.4641], ["O", 0.3072, 0.266, 0.8113], ["O", 0.1261, 0.9672, 0.9569], ["O", 0.4689, 0.9917, 0.5694], ["B", 0.9075, 0.9342, 0.6683], ["B", 0.9581, 0.3966, 0.8915], ["O", 0.7271, 0.0673, 0.0194], ["O", 0.9431, 0.6654, 0.7956], ["O", 0.3369, 0.791, 0.8793], ["O", 0.4665, 0.3748, 0.5487], ["O", 0.2615, 0.8705, 0.3858], ["B", 0.6785, 0.5294, 0.5827], ["O", 0.7921, 0.9589, 0.6663], ["O", 0.6518, 0.4764, 0.3556], ["B", 0.9929, 0.3712, 0.2776], ["O", 0.2183, 0.4726, 0.223], ["B", 0.71, 0.9064, 0.7269], ["O", 0.9413, 0.8216, 0.6743], ["O", 0.778, 0.0955, 0.2109], ["B", 0.4879, 0.0674, 0.8707], ["O", 0.6684, 0.6882, 0.4052], ["O", 0.0609, 0.3689, 0.9301], ["O", 0.7886, 0.7778, 0.9995], ["Hf", 0.1357, 0.4324, 0.0762], ["O", 0.6411, 0.272, 0.3562], ["B", 0.4319, 0.9874, 0.2339], ["O", 0.4579, 0.628, 0.2468], ["O", 0.2944, 0.4141, 0.9923], ["B", 0.0886, 0.8608, 0.9299], ["N", 0.5976, 0.9086, 0.6764], ["O", 0.5976, 0.8445, 0.9594], ["B", 0.2033, 0.7934, 0.4382], ["O", 0.9989, 0.3864, 0.1697], ["O", 0.229, 0.5621, 0.6292], ["N", 0.2469, 0.6751, 0.2433], ["O", 0.9809, 0.0207, 0.6679], ["O", 0.069, 0.9746, 0.2759], ["O", 0.9946, 0.8507, 0.8622], ["O", 0.1701, 0.1745, 0.685], ["O", 0.1955, 0.1325, 0.8816], ["B", 0.3629, 0.6862, 0.2122], ["B", 0.6962, 0.2169, 0.446], ["O", 0.8524, 0.2141, 0.0697], ["B", 0.7091, 0.4728, 0.8288], ["B", 0.2483, 0.7188, 0.893], ["O", 0.487, 0.3255, 0.9472], ["B", 0.2021, 0.219, 0.583], ["O", 0.7171, 0.4029, 0.7381], ["N", 0.688, 0.2543, 0.9516], ["O", 0.77, 0.5707, 0.8378], ["Hf", 0.5023, 0.5866, 0.4016], ["O", 0.8885, 0.9918, 0.393], ["O", 0.6845, 0.1055, 0.4486], ["Hf", 0.3326, 0.2395, 0.9758], ["N", 0.5659, 0.5419, 0.5857], ["B", 0.2725, 0.6193, 0.5332], ["B", 0.4902, 0.4585, 0.6295], ["O", 0.4348, 0.0237, 0.775], ["O", 0.4271, 0.0969, 0.9649], ["B", 0.0408, 0.6726, 0.3896], ["O", 0.8542, 0.3689, 0.939], ["O", 0.0931, 0.7769, 0.3912]]}, "run_times": ["r²SCAN and HSE06 on the channel's crystal in our DFT code (4 atoms): 11 s on 16 vCPUs (Intel Xeon).", "melt, quench and vibrations of the glass with PET-MAD, 6 runs (126 atoms): 2,631 to 3,437 s each on 4 vCPUs (AMD EPYC).", "r²SCAN relaxation of the glass in our DFT code, 6 runs (126 atoms): 269 to 983 s each on 16 vCPUs (AMD EPYC, Intel Xeon).", "levels of the glass in our DFT code, once with HSE06 and twice with dielectric-dependent PBE0, 6 runs (126 atoms): 377 to 813 s each on 16 vCPUs (AMD EPYC, Intel Xeon).", "melt and quench of the insulator on the channel with PET-MAD, 10 runs (303 atoms): 735 to 3,627 s each on 16 vCPUs (AMD EPYC, Intel Xeon).", "r²SCAN relaxation of the stack in our DFT code, 10 runs (393 atoms): 541 to 1,406 s each on 16 vCPUs (AMD EPYC, Intel Xeon)."]}